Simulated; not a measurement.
{"formula": "Cr2Ni3Pt3", "space_group": "Pmmm", "property": "Bader charges", "method": {"name": "r²SCAN, with Bader's analysis of the density", "program": "our DFT code", "known_error": "In our tests on over 100 crystals, our DFT code's and VASP's mean charges of an element differed by 0.01 e in the median, and by about 0.3 e at most, in perchlorates, where our DFT code's match a calculation with all the electrons."}, "notes": ["Sites are numbered by element in the order of the structure's list, and are given only where an element's atoms differ by 0.05 e or more.", "A Bader charge is not an oxidation state: in a salt it's usually smaller, and in an alloy it also counts how the atoms share the space.", "Our own script averages the atoms' charges, and gives any maximum of the density on a bond between two like atoms of a non-metal or metalloid to those atoms.", "Electrons between the atoms, as in an electride, count as an atom's unless the density has a maximum there.", "The values leave out spin–orbit coupling.", "The remaining notes are on the crystal's structure and ground state.", "r²SCAN puts the magnetic metals Cr, Fe and Co too low in energy beside many of their compounds, so one that has been made can seem unstable, most of all where that element is among its competing phases.", "r²SCAN can give a metal moments that are too large, or that the real one lacks, and can choose the wrong order."], "caution": "The crystal's structure or ground state is in some doubt; see the notes after the results.", "structure": {"cell": {"a": 3.759, "b": 3.794, "c": 7.338}, "sites": [["Cr", "2q", 0, 0, 0.2443], ["Ni", "1b", 0.5, 0, 0], ["Ni", "2t", 0.5, 0.5, 0.2432], ["Pt", "1d", 0.5, 0, 0.5], ["Pt", "1e", 0, 0.5, 0], ["Pt", "1g", 0, 0.5, 0.5]], "relaxed_in": "r²SCAN", "starting_structure": "a calculated one from the Alexandria database"}, "values": {"mean_charges_e": {"Cr": 1.05, "Ni": 0.07, "Pt": -0.77}, "charges_of_unlike_sites_e": {"Ni1": -0.04, "Ni2": 0.12, "Pt1": -0.66, "Pt2": -0.99, "Pt3": -0.66}, "mean_basin_volumes_Å3": {"Cr": 9.6, "Ni": 11.1, "Pt": 17.3}}, "ground_state": {"method": "r²SCAN", "program": "our DFT code", "energy_above_hull_meV_per_atom": 79, "magnetic_order": "ferrimagnetic", "kind_of_order_is_decided_in_this_method": false}, "notes_on_the_results": {"notes": ["The remaining notes are on the crystal's structure and ground state.", "The magnetic order is undecided, since the lowest states are too close to rank with confidence."]}, "run_times": {"this_property": ["Our DFT code, r²SCAN single point with Bader charges (8 atoms, 1,000 k-points, spin-polarised): 48 s on 16 vCPUs (AMD EPYC)."]}}